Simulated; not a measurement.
{"formula": "LaPtGa2Al", "space_group": "Imm2", "property": "surface energy and work function", "of": {"face": "(0 1 1)", "terminations": ["La, with Al at 0.98 Å beneath it as cut", "Ga, with Ga at 0.60 Å and Pt at 1.54 Å beneath it as cut"]}, "method": {"name": "r²SCAN on a slab", "program": "dft", "known_error": "In our r²SCAN tests, work functions were 0.2 eV too low on average and up to 0.7 (37 faces of 16 crystals), and five elements' mean surface energies within 21% of measurement; compounds' are untested."}, "notes": ["The surface stress is rough: in our test on one face of a metal, it went from 0.8 to 1.9 N/m with the mesh and the thickness.", "The cut breaks 20.1 La–Ga (3.21 to 3.51 Å), 12.1 Ga–Al (2.72 to 3.06 Å), 8.1 La–Pt (3.41 Å), 4.0 La–Al (3.51 Å) and 4.0 Pt–Ga (2.52 Å) bonds per nm², for the two new faces together.", "The slab's two sides differ, so its energy and stress are their means, and any pair of numbers is in the order of the terminations.", "The slab is bare and stoichiometric. A learned potential (PET-OMat) chose its cut and starting positions, from which r²SCAN relaxed it, with its middle held. A reconstruction may have been missed, and no other thickness was tried.", "The values leave out spin–orbit coupling."], "values": {"mean_surface_energy_J_per_m2": 1.39, "work_function_eV": [2.45, 4.55], "mean_tensile_surface_stress_averaged_over_directions_N_per_m": 1.5, "outer_atoms_move_out_from_slab_middle_A": [{"La": -0.25}, {"Ga": -0.2}]}, "structure": {"cell": {"a": 4.287, "b": 4.359, "c": 10.728}, "sites": [["La", "2a", 0, 0, 0], ["Pt", "2a", 0, 0, 0.3589], ["Ga", "2a", 0, 0, 0.5919], ["Ga", "2b", 0, 0.5, 0.2413], ["Al", "2b", 0, 0.5, 0.7434]], "relaxed_in": "r²SCAN", "starting_structure": "a calculated one from the Alexandria database", "slab": {"atoms": 20, "thickness_A": 16.2, "surface_cell": {"a": 4.29, "b": 6.17, "gamma": 69.7}}}, "ground_state": {"method": "r²SCAN", "program": "dft", "energy_above_hull_meV_per_atom": 20, "magnetic_order": "none"}, "notes_on_the_results": {"notes": ["Another cut of this face gives 1.41 J/m², as the mean of its two sides."]}, "run_times": {"this_property": ["The learned potential PET-OMat, first guess at the structure, which DFT may not use (5 atoms): 9 s on 4 vCPUs (Intel Xeon).", "The learned potential PET-OMat, screening and relaxations of candidate slabs, 3 runs (at most 112 atoms): from 31 s (1 face) to 1.7 min (12 faces) on 16 vCPUs, summing to 3.1 min.", "r²SCAN relaxation in a fixed cell, 5 runs (cell with vacuum): from 25 s (20 atoms, 81 k-points, 5 steps) to 98 s (30 atoms, 36 k-points, 6 steps) on 16 vCPUs, summing to 4.6 min.", "r²SCAN single point, 8 runs: from 19 s (5 atoms, 2,873 k-points) to 1.9 min (40 atoms, 63 k-points, cell with vacuum) on 16 vCPUs, summing to 7.4 min.", "r²SCAN single point, 2 runs (5 atoms): 34 s (13×13×13 k-mesh) and 1.9 min (2,025 k-points) on 4 vCPUs (Intel Xeon).", "Together these used 4.2 vCPU-hours.", "These runs were for 5 cuts of its faces together."]}}